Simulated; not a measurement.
{"formula": "ZrAg3", "space_group": "Pmmn", "property": "optical response and colour of a metal", "method": {"name": "r²SCAN", "program": "dft", "known_error": "In our tests on 21 metals, its reflectance near 633 nm missed the measured one by 4 percentage points in the median, but by 19 to 28 in copper, TiN and AuAl₂, and in an earlier test by 38 in VN."}, "notes": ["The spectrum is that of independent particles, without local fields or spin–orbit coupling. The free electrons' damping isn't calculated, but taken as 0.1 eV. The transitions between bands are smeared by 0.1 eV, and their lifetimes, which would smooth peaks and dips, are left out.", "A reflectance is a flat surface's at normal incidence, and the colour is that of its mirror reflection in daylight. They and ε are means over polarisations. The film is free-standing and has that mean ε, and the sunlight is AM1.5G. The sphere is far smaller than the wavelength, and a value for a range is a mean over photon energy.", "r²SCAN puts the filled d bands of Ag too high, so any transitions from them begin too low, in a true metal by some tenths of an eV.", "The lowest plasmon is taken as the first energy at which ε₁ rises through zero with an ε₂ under 2, or under 5 if that zero is sharp. The strongest peak of energy loss can lie far higher. Over 8 eV ε₁ often grazes zero, so the plasmon can be many eV wide, and another zero could have counted. Its energy hasn't been tested against measurement."], "structure": {"origin_choice": 2, "cell": {"a": 4.844, "b": 6.093, "c": 4.951}, "sites": [["Zr", "2a", 0.25, 0.25, 0.1603], ["Ag", "2b", 0.25, 0.75, 0.1743], ["Ag", "4e", 0.25, 0.5037, 0.6662]], "relaxed_in": "r²SCAN", "starting_structure": "a calculated one from the Open Quantum Materials Database"}, "values": {"unscreened_plasma_energy_of_free_electrons_eV": 3.81, "least_unscreened_plasma_energy_over_polarisations_eV": 3.27, "polarisation_of_plasmon_and_onset": "along b", "lowest_plasmon_eV": 10.31, "interband_onset_eV": null, "reflectance_percent": {"450 nm": 45, "550 nm": 53, "633 nm": 55, "650 nm": 55}, "permittivity_at_633_nm": {"ε1": -1.5, "ε2": 19}, "interband_ε2": {"0.5 eV": 48, "0.75 eV": 37, "1 eV": 31, "1.25 eV": 21, "1.5 eV": 22, "2 eV": 19, "3 eV": 8.7, "5 eV": 8.7}, "plasmonic_quality_−ε1/ε2_at_633_nm": 0.08, "colour_CIELAB": {"L*": 78, "a*": 0, "b*": 8, "C*": 8}, "sunlight_absorbed_by_an_opaque_piece_percent": 44, "daylight_through_a_10_nm_film_percent": 29, "width_of_hyperbolic_range_eV": 0.0, "absorption_of_a_small_sphere_in_water_um2_per_um3": {"400 to 700 nm": 21, "700 to 1350 nm": 5.5}, "mean_interband_ε2_from_800_to_2500_nm": 30}, "ground_state": {"method": "r²SCAN", "program": "dft", "energy_above_hull_meV_per_atom": 36, "magnetic_order": "none"}, "notes_on_the_results": {"notes": ["The free electrons' plasma energy is 3.81 eV (3.3 along a, 4.7 along b and 3.3 along c). The plasmon is given for light polarised along b, where the crystal conducts best. That polarisation's ε₁ first rises through zero at 3.17 eV, but with an ε₂ of 6.1 that is too damped to count as a plasmon. The lowest zero that is sharp, or has little loss, is the plasmon at 10.31 eV.", "Up to 8 eV, the mean ε₂ of the transitions between bands has a local peak of 14 at 4.6 eV. For light polarised along b, the ε₂ of the transitions between bands is already over 1 at 0.3 eV, the lowest energy that is looked at, so no onset is given. A clear window, in which it stays under 1 just above the plasmon, is looked for only where the plasmon lies under 5 eV.", "At 633 nm, by axis, ε is 1.4 + 23i along a, −4.3 + 12i along b and −1.6 + 24i along c. Depending on the polarisation, it reflects 55% along a, 54% along b and 58% along c, a contrast of 4 points.", "Between 0.5 and 5 eV, a small sphere of it in water absorbs with its most prominent peak at 3.40 eV, where its cross-section for each volume is 35 μm² per μm³ and ε is 0.82 + 7.8i for the polarisation that absorbs most. By 5 eV that cross-section has risen further, to 62. The sphere's plasmon needs ε₁ near −3.5 and a small ε₂.", "From 0.66 eV to 1.99 eV, ε₁ is negative for one polarisation and positive for another, and that is the widest of several such stretches. But to count as hyperbolic it has to be larger in size than ε₂ in both, and no such range is 0.05 eV wide. Within that stretch it comes nearest at 1.28 eV, where ε is 2.0 + 20i along a, −19 + 18i along b and 14 + 27i along c."]}, "run_times": {"this_property": ["r²SCAN single point with independent-particle optics (8 atoms, 420 k-points, 210-point k-mesh for the optics, 125 bands, k·p interpolation between the k-points): 83 s on 4 vCPUs (AMD EPYC)."]}}